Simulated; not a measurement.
{"formula": "CaYMo2O8", "space_group": "I-4", "property": "relaxed structure and formation energy", "method": {"name": "r²SCAN+U (U = 2.7 eV on Mo)", "program": "dft", "known_error": "On oxides and halides with a U in our tests, it missed measured formation enthalpies by 0.03 eV per atom and volumes by 1% on average. Its competing phases and elements may have used any of our builds. Put on one zero, their energies agreed within 0.13 meV per atom in nine of ten, but about one magnetic run in fifty ended in another state."}, "notes": ["A learned potential took the relaxation's first steps, and DFT finished it. No distortion of lower symmetry was looked for, except any that an order of spins or orbitals brings, so the crystal may be unstable against one.", "The hull is built from a list of measured and predicted phases of these elements, in the same method. Most of those were relaxed by a learned potential and then loosely by DFT, which in a few left the potential's cell as it was.", "The energies of the metals with a U, and of O₂, F₂ and Cl₂, each have a shift that is fitted to measured formation enthalpies.", "A label such as Mo1 counts that element's sites, in the structure's order.", "The formation energy is relative to fcc Ca, hcp Y (ferromagnetic in r²SCAN, unlike the real metal; the moments lower that metal by about 40 meV per Y atom), Mo's fitted energy and O₂'s fitted energy.", "Our list of phases has no other structure of this formula, so none was compared.", "Its gap is called direct or indirect in the zone of the magnetic cell, which is twice as large as the crystal's primitive cell and folds its bands.", "The gap in r²SCAN+U may be too narrow, but a U on Mo or W can also open a gap in a crystal that is really a metal.", "r²SCAN+U can choose the wrong magnetic order, or give one to a crystal that really has none.", "A U can give moments to a compound with one d electron that really has none, as it does the metal SrVO₃, and VO₂, whose ions really pair."], "caution": "Some of these results are doubtful; see the notes after them.", "structure": {"cell": {"a": 5.195, "c": 11.231}, "sites": [["Ca", "2a", 0, 0, 0], ["Y", "2c", 0, 0.5, 0.25], ["Mo", "2b", 0, 0, 0.5], ["Mo", "2d", 0, 0.5, 0.75], ["O", "8g", 0.1589, 0.2414, 0.4148], ["O", "8g", 0.1729, 0.7568, 0.8311]], "relaxed_in": "r²SCAN+U (U = 2.7 eV on Mo)", "before_relaxation": {"source": "a calculated one from the Alexandria database", "space_group": "I-4", "cell": {"a": 5.259, "c": 11.431}, "sites": [["Ca", "2a", 0, 0, 0], ["Y", "2c", 0, 0.5, 0.25], ["Mo", "2b", 0, 0, 0.5], ["Mo", "2d", 0, 0.5, 0.75], ["O", "8g", 0.1589, 0.2429, 0.4148], ["O", "8g", 0.1737, 0.7586, 0.8312]]}}, "values": {"formation_energy_eV_per_atom": -2.758, "energy_above_hull_meV_per_atom": 28, "band_gap_eV": 1.25, "gap_is_direct": false, "least_direct_gap_eV": 1.28, "density_g_per_cm3": 4.92, "volume_Å3_per_atom": 12.63, "magnetic_order": "antiferromagnetic", "kind_of_order_is_decided_in_this_method": true, "net_moment_μB_per_formula_unit": 0.0, "dimensions_of_bonding": 3, "is_polar": false, "nearest_neighbours_Å": {"Mo–O": 1.78, "Y–O": 2.3, "Ca–O": 2.42}, "neighbours": {"Ca": "8 O (4 at 2.42 and 4 at 2.45 Å) [CaO₈ triangular dodecahedron]", "Y": "8 O (4 at 2.30 and 4 at 2.43 Å) [YO₈ triangular dodecahedron]", "Mo1": "4 O at 1.78 Å [MoO₄ tetrahedron, angles 107 to 115°]", "Mo2": "4 O at 1.85 Å [MoO₄ tetrahedron, angles 104 to 121°]", "O1": "1 Mo at 1.78 Å, 1 Ca at 2.42 Å and 1 Y at 2.43 Å", "O2": "1 Mo at 1.85 Å, 1 Y at 2.30 Å and 1 Ca at 2.45 Å"}, "shortest_distances_of_other_pairs_Å": {"Ca–Mo": 3.67, "Y–Mo": 3.67, "Ca–Y": 3.82, "Mo–Mo": 3.82}, "lowest_mixture_of_other_formulas": [{"formula": "CaMoO4", "space_group": "I4_1/a", "share_of_atoms": 0.5, "formation_energy_eV_per_atom": -2.662, "structure_is_from": "the Materials Project"}, {"formula": "YMoO4", "space_group": "C2/c", "share_of_atoms": 0.5, "formation_energy_eV_per_atom": -2.911, "structure_is_from": "Alexandria"}], "energy_above_that_mixture_meV_per_atom": 28}, "notes_on_the_results": {"notes": ["Through its 8 O, Ca shares edges with 4 Y, and corners with 8 Mo. Through its 8 O, Y shares edges with 4 Ca, and corners with 8 Mo. Through its 4 O, each Mo shares corners with 4 Ca and 4 Y.", "Occupations of the d shells' natural orbitals, out of 1 for each spin, with U = 2.7 eV on Mo: Mo1, 0.41, 0.40 × 2, 0.38 × 2 in both spins; Mo2, majority 0.96, 0.39, 0.37, 0.35 × 2 and minority 0.37, 0.34 × 2, 0.33, 0.24.", "The electrons with a U may settle in several states, and this is the lowest that a search found in this cell."]}, "run_times": {"relaxation_and_ground_state": ["The learned potential PET-MAD, first guess at the structure, which DFT may not use (12 atoms): 9 s on 4 vCPUs (Intel Xeon).", "r²SCAN+U single point, 13 runs: from 8 s (12 atoms, 75 k-points, light settings) to 38 s (12 atoms, 256 k-points, spin-polarised) on 4 vCPUs (AMD EPYC), summing to 4.4 min.", "r²SCAN+U single point, 2 runs (24 atoms, spin-polarised): 16 s (36 k-points, light settings) and 49 s (128 k-points) on 16 vCPUs (AMD EPYC).", "r²SCAN+U search for the lowest filling of the orbitals, 2 runs (spin-polarised, light settings): 30 s (24 atoms, 12 k-points) and 88 s (12 atoms, 16 k-points) on 4 vCPUs (AMD EPYC).", "r²SCAN+U relaxation (12 atoms, 128 k-points, spin-polarised, 9 steps): 21 s on 16 vCPUs (AMD EPYC).", "r²SCAN+U single point with band energies, 3 runs (24 atoms, 128 k-points, spin-polarised): from 72 s (bands at 15 k-points) to 97 s (bands at 129 k-points) on 16 vCPUs (AMD EPYC), summing to 4.4 min.", "Together these used 2.0 vCPU-hours."]}}